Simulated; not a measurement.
{"formula": "NaCuMnSe2", "space_group": "P3m1", "property": "lattice thermal conductivity", "of": {"temperature_K": 300}, "method": {"name": "the phonons' Boltzmann equation with three-phonon, four-phonon and isotope scattering but none by spins, and wave-like tunnelling between branches, on forces from r²SCAN", "program": "The DFT code, phono3py 4.13 and FourPhonon 1.3, with our own scripts for the force constants", "known_error": "In our tests near 300 K, some in PBEsol, crystals that were too anharmonic for this method or had imaginary modes came out at 0.3 to 4 times the measured value."}, "notes": ["The crystal is taken as perfectly ordered, and any mixing of its elements on one kind of site, as in a solid solution, would usually lower the conductivity, and greatly if their masses differ widely.", "An element's sites are numbered in the order in which the structure lists them.", "Wavevectors q are in the reciprocal axes of the conventional cell.", "The remaining notes are on the crystal's structure and ground state.", "r²SCAN can choose the wrong magnetic order, or give one to a crystal that really has none."], "caution": "Some of these results are doubtful; see the notes after them.", "structure": {"cell": {"a": 4.091, "c": 7.163}, "sites": [["Na", "1a", 0, 0, 0], ["Cu", "1b", "1/3", "2/3", 0.3532], ["Mn", "1c", "2/3", "1/3", 0.59], ["Se", "1b", "1/3", "2/3", 0.7217], ["Se", "1c", "2/3", "1/3", 0.2446]], "relaxed_in": "r²SCAN", "starting_structure": "a calculated one from the Materials Project"}, "values": {"conductivity_W_per_m_K": null}, "ground_state": {"method": "r²SCAN", "program": "dft", "energy_above_hull_meV_per_atom": 12, "magnetic_order": "antiferromagnetic"}, "notes_on_the_results": {"notes": ["The conductivity isn't settled, since at 300 K the calculated widths of its phonons are on average 9.0% of their frequencies, and we trust this perturbation theory only up to 8%. Without four-phonon scattering, whose calculated rates are unsure once they are so high, the mean width would be 4.5%. The fitted force constants give no imaginary phonon.", "The solution itself came to 0.95 W/(m K), as a mean over directions. That and the figures below may be far off, and count as no values. In our tests, crystals that were too anharmonic mostly came out at 0.4 to 0.9 times their measured conductivities, but CuI at 4 times. The force constants were fitted to the forces in 50 randomly displaced supercells, with Born charges found by perturbation theory with PBEsol+U, on the crystal as relaxed in that, with a U of 3.9 eV on Mn.", "By direction, the solution came to 1.18 W/(m K) in the plane of a and b, and 0.49 along c.", "The forces are those of the antiferromagnetic state that was calculated, at 0 K. Its spins then have less symmetry than the crystal, so the fit averages the force constants over their domains, and misses the harmonic forces by 2.6%. Heat that the spins carry is left out, and so is their scattering of phonons. That scattering would lower the lattice's part, above all where the spins are disordered. In our test at 300 K, MnF₂, MnO and MnTe, and NiO and Fe₂O₃ with a U, came out at 0.7 to 1.4 times their measured conductivities, but Cr₂O₃ at 3.4 times.", "The heat capacity is 1.92 MJ/(m³ K). In displacements as large as classical thermal motion's, the cubic forces are 26% of the harmonic ones. The strongest bonds set that figure, which says little of a loosely held atom. Over all the modes, most of which carry little heat, the phonons' widths are on average 9.0% of their frequencies, and would be 4.5% without four-phonon scattering. Four-phonon collisions make 23% of the scattering of those that carry the heat.", "Half of the heat is carried by phonons below 35 cm⁻¹, and nine tenths below 80, in a spectrum that reaches 261. Half is carried by free paths of over 14 nm, in modes that hold 0.56% of the heat capacity. Half is carried by phonons that are faster than 1.9 km/s, and half by those that live longer than 6.8 ps. These medians follow whichever modes still carry the heat, so more scattering can raise them. Those figures are of the mean over directions. In the worst one, half of the heat is carried by modes that hold 0.32% of the heat capacity, and the carriers' velocities have a median component that way of 1.1 km/s, and their lifetimes a median of 5.9 ps. In the best, those are 0.31%, 1.5 km/s and 6.9 ps.", "By frequency, in steps of 20 cm⁻¹ from zero, the shares of the heat are 17, 41, 24, 8, 2, 1, 1 and 2%, with 5% above 160. By branch, counted from the lowest at each wavevector, the first 6 carry 26, 29, 30, 4, 3 and 1%, and the other 9 together 7%.", "These are the 8 modes with the largest shares of the heat on this mesh of 2,601 wavevectors, each with its number of equivalent wavevectors, its frequency, speed and lifetime, and their joint share: branch 3 at q = (1/17, 0, 0), ×6, 23 cm⁻¹, 4.1 km/s, 19 ps, 6.7%; branch 2 at q = (1/17, 0, 0), ×6, 12 cm⁻¹, 2.2 km/s, 65 ps, 6.5%; branch 1 at q = (1/17, 0, 1/9), ×6, 14 cm⁻¹, 1.9 km/s, 63 ps, 3.9%; branch 3 at q = (0, 1/17, 1/9), ×6, 27 cm⁻¹, 3.5 km/s, 17 ps, 3.6%; branch 1 at q = (2/17, 0, 1/9), ×6, 24 cm⁻¹, 1.8 km/s, 61 ps, 2.8%; branch 3 at q = (1/17, 1/17, 0), ×6, 39 cm⁻¹, 3.8 km/s, 12 ps, 2.6%; branch 3 at q = (2/17, 0, 0), ×6, 45 cm⁻¹, 3.7 km/s, 11 ps, 2.2%; branch 3 at q = (1/17, 1/17, 1/9), ×12, 42 cm⁻¹, 3.5 km/s, 5.6 ps, 2.0%. The modes nearest Γ also stand for the longer waves that the mesh misses, so their shares, and those of the lowest frequencies, depend on the mesh. The four-phonon rates are sampled at random, so the lifetime and share of a mode that is scattered mostly that way can be far off.", "It would be 38% higher without four-phonon scattering, the same with one isotope of each element, and 1% lower by relaxation times, which treat every collision as resisting the flow. Tunnelling between modes gives 15% of it, or 0.14 W/(m K), which is left out of the shares of the heat above. Our own correction for the longest sound waves, which phono3py's mesh samples poorly, gives 11% of the conductivity. In grains of 100 nm, whose walls scatter every phonon, it is 0.77 W/(m K), or 81% as much. That includes 0.14 W/(m K) of tunnelling, which was calculated again with the walls' scattering added to the modes' widths. Of the heat in those grains, tunnelling aside, half is carried below 41 cm⁻¹ and nine tenths below 105, and the lowest three branches carry 81%. With tunnelling, the conductivity within such a grain is 0.94 W/(m K) along a, 0.94 along b and 0.42 along c. Tunnelling isn't calculated again for the mean values without four-phonon scattering and with one isotope of each element, but is held at 0.14 W/(m K).", "By the fitted force constants, the lowest optical mode at Γ is 62 cm⁻¹, moving the atoms mostly perpendicular to c, with 53% of its kinetic energy on Se (32% on Se1 and 22% on Se2), 24% on Cu and 22% on Mn; and the lowest mode of the waves that double the cell, at A, is 36 cm⁻¹, moving the atoms mostly perpendicular to c, with 52% of its kinetic energy on Se (29% on Se2 and 22% on Se1), 30% on Cu and 17% on Mn. Under 40 cm⁻¹ the fit can be off by tens of cm⁻¹, and can hide a weak instability. A mode can be low because its atoms are heavy, so these shares needn't show which atom is held most loosely.", "At 300 K its phonons are strongly damped. Heat then also shifts their frequencies, which is left out, and can change the value by a third or more.", "A separate calculation of its harmonic spectrum, by frozen waves, found no imaginary mode at its own wavevectors.", "The remaining notes are on the crystal's structure and ground state.", "The crystal lies 12 meV per atom above another structure of this formula, one from our own calculations in space group C2/m.", "A non-collinear magnetic order, of which none was calculated, is likely to be lower.", "Without a U, the gap in r²SCAN of a compound with moments on an open d shell can be several times too narrow."]}, "run_times": {"this_property": ["Drawing of randomly displaced supercells: 2 s on 4 vCPUs (AMD EPYC).", "r²SCAN single point, 54 runs (spin-polarised): from 23 s (60 atoms, 6 k-points) to 4.5 min (100 atoms, 12 k-points) on 16 vCPUs, summing to 97 min.", "PBEsol+U single point, 3 runs (20 atoms, spin-polarised): from 20 s (16 k-points, light settings) to 39 s (36 k-points) on 4 vCPUs (Intel Xeon), summing to 81 s.", "PBEsol+U single point, 2 runs (20 atoms, spin-polarised): 47 s (96 k-points) and 54 s (128 k-points) on 16 vCPUs (Intel Xeon).", "PBEsol+U relaxation (20 atoms, 48 k-points, spin-polarised, 6 steps): 47 s on 16 vCPUs (Intel Xeon).", "PBEsol+U search for the lowest filling of the orbitals (20 atoms, 8 k-points, spin-polarised, light settings): 25 s on 4 vCPUs (Intel Xeon).", "PBEsol+U single point with band energies, 2 runs (20 atoms, 96 k-points, spin-polarised): 42 s (bands at 5 k-points) and 2.3 min (bands at 129 k-points) on 16 vCPUs (Intel Xeon).", "PBEsol+U DFPT permittivity and Born charges with their ground state (20 atoms, 96 k-points, further k-points of its own for the field's response, spin-polarised): 11 min on 16 vCPUs (Intel Xeon).", "phono3py and FourPhonon, phonon Boltzmann transport with three-phonon scattering and randomly sampled four-phonon processes, after a fit of force constants to given forces (5 atoms, 2,601 three-phonon q-points): 2.9 min on 16 vCPUs (Intel Xeon).", "Together these used 31 vCPU-hours."]}}